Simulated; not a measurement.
{"formula": "KHCO2", "space_group": "Cmcm", "property": "Bader charges", "method": {"name": "r²SCAN, with Bader's analysis of the density", "program": "our DFT code", "known_error": "In our tests on over 100 crystals, our DFT code's and VASP's mean charges of an element differed by 0.01 e in the median, and by about 0.3 e at most, in perchlorates, where our DFT code's match a calculation with all the electrons."}, "notes": ["A Bader charge is not an oxidation state: in a salt it's usually smaller, and in an alloy it also counts how the atoms share the space.", "Our own script averages the atoms' charges, and gives any maximum of the density on a bond between two like atoms of a non-metal or metalloid to those atoms.", "The remaining notes are on the crystal's structure and ground state.", "The gap in r²SCAN is typically 20 to 30% too narrow, by our tests."], "structure": {"cell": {"a": 5.895, "b": 6.75, "c": 6.88}, "sites": [["K", "4a", 0, 0, 0], ["H", "4c", 0, 0.4375, 0.25], ["C", "4c", 0, 0.6016, 0.25], ["O", "8g", 0.1897, 0.6872, 0.25]], "relaxed_in": "r²SCAN", "starting_structure": "a calculated one from the Materials Project"}, "values": {"mean_charges_e": {"K": 0.88, "H": 0.05, "C": 1.69, "O": -1.31}, "mean_basin_volumes_Å3": {"K": 19.5, "H": 6.6, "C": 6.7, "O": 17.8}}, "ground_state": {"method": "r²SCAN", "program": "our DFT code", "energy_above_hull_meV_per_atom": 96, "magnetic_order": "none"}, "run_times": {"this_property": ["Our DFT code, r²SCAN single point with Bader charges (10 atoms, 294 k-points): 9 s on 4 vCPUs (AMD EPYC)."]}}